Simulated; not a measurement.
{"material": "GaNb4S8", "space_group": "F-43m (216)", "method": "Plane-wave PAW DFT in our DFT code, on a perfect, fully ordered crystal, which may really be disordered, or stable only at another pressure or temperature. The main method, r²SCAN, relaxed it at 0 K within its space group, and searched its primitive cell for a lower electronic or magnetic state. Its Fermi surface is in r²SCAN, PBEsol, LAK (the meta-GGA of Lebeda, Aschebrock and Kümmel), HSE06 and r²SCAN with spin–orbit coupling, all from that structure and any moments, with no further search. Spin–orbit coupling is left out unless it's named. The interpolated bands were cut into sheets at a row of energies, for a thermal mean at 295 K, and Chambers's formula was summed over the electrons' semiclassical orbits on them, without magnetic breakdown. Except in any section on phonons, the scattering isn't calculated. Every state is assumed to have either the same mean free path λ or the same relaxation time, whose size then cancels from the weak-field Hall coefficient.", "definitions": "The Hall tensor R is that of E = (R B) × J, and is negative for electrons. Its mean is a third of its trace. The Hall density is 1/|eR|, from that mean, and counts the carriers only for a single round pocket. ρλ is the resistivity times an equal path, and its mean is that of the mean conductivity. The Hall mobility is the size of the mean R over the mean resistivity, so in an anisotropic metal it mixes directions. It's left out where the anisotropy is extreme, or puts it above the mobility for every choice of axes. The ballistic conductance is per area of the named plane. x lies along a, y in the plane of a and b, and z at right angles to both.", "tests": "Our tests, as shares of a Hall tensor's largest component (or of 0.5e-10 m³/C, if that is more), for assumed scattering: in the main method, finer meshes and sheets moved about 4,000 metals' tensors at 0 K by a median 0.3%, about one in 100 by over 10%, and the worst by 56%. Our own sum over the triangles stands in for the orbits where the usual sheets failed, where ρλ differs over tenfold between directions, or where the tensors at 0 and 295 K lie very far apart. In PBEsol, VASP with BoltzTraP2 repeated 131 cells of up to 8 atoms within a median 2.5% for equal paths and 5% for equal times, though a tenth were over about 20% off, and the worst 73%. The finer settings moved the mean transverse magnetoresistance at 100 T nm by a median 0.3% of itself and up to 20%, where it's over 0.001%. HSE06's k-mesh is twice as coarse as the others', and neither it nor the phonons' meshes were tested.", "lab_check": "Our Hall coefficients missed their lab check, which was fixed beforehand for equal paths. In 15 nonmagnetic compounds at room temperature, two of them silicides and none an aluminide, the main method's differed from the measured ones by a median 59%, with one sign wrong, and 5 of 14 elements' signs were wrong too. For equal times the compounds' differed by 57%, with no sign wrong. With the phonons' own scattering they differed by 39%, with no sign wrong, in the 14 that gave a value. Most of the measurements are of films or were read off figures, and three doubtful ones were left out. Other studies of three of our worst misses, which we looked for only afterwards, differ from those used by up to tenfold and lie nearer to ours, so these figures may overstate our errors up to twofold.", "doubts": ["Some of these results are doubtful; see the notes after them."], "with_the_phonons'_scattering": "Its phonons weren't calculated, so its stability is unchecked too.", "Hall_coefficient_at_295_K_for_assumed_scattering_1e-10_m3_C": {"r²SCAN": {"equal_mean_free_paths": -9.33, "equal_relaxation_times": -15.3}, "PBEsol": {"equal_mean_free_paths": -9.39, "equal_relaxation_times": -15.6}, "LAK": {"equal_mean_free_paths": -9.1, "equal_relaxation_times": -15.0}, "HSE06": {"equal_mean_free_paths": -9.41, "equal_relaxation_times": -15.7}, "r²SCAN with spin–orbit coupling": {"equal_mean_free_paths": -9.81, "equal_relaxation_times": -16.5}}, "its_mean_for_equal_paths": {"sign": "All 5 methods with a value have it negative, though they share that assumption.", "range_across_methods_1e-10_m3_C": 0.71, "as_percent_of_their_mean_size": 7.5}, "from_that_mean": {"r²SCAN": {"sign": "as of electrons", "Hall_density_1e22_per_cm3": 0.669, "Hall_density_per_atom": 0.13, "Hall_mobility_for_each_nm_of_path_cm2_V_s": 2.13}, "PBEsol": {"sign": "as of electrons", "Hall_density_1e22_per_cm3": 0.665, "Hall_density_per_atom": 0.129, "Hall_mobility_for_each_nm_of_path_cm2_V_s": 2.15}, "LAK": {"sign": "as of electrons", "Hall_density_1e22_per_cm3": 0.686, "Hall_density_per_atom": 0.133, "Hall_mobility_for_each_nm_of_path_cm2_V_s": 2.06}, "HSE06": {"sign": "as of electrons", "Hall_density_1e22_per_cm3": 0.663, "Hall_density_per_atom": 0.129, "Hall_mobility_for_each_nm_of_path_cm2_V_s": 2.18}, "r²SCAN with spin–orbit coupling": {"sign": "as of electrons", "Hall_density_1e22_per_cm3": 0.636, "Hall_density_per_atom": 0.124, "Hall_mobility_for_each_nm_of_path_cm2_V_s": 2.21}}, "by_band_in_r²SCAN_for_equal_paths": {"about": "The bands near the Fermi level, upwards in energy, but for those with next to no part. Two that a screw axis sticks together on a face of the zone count as one.", "bands": [{"percent_of_the_conductivity": 99.4, "part_of_the_mean_Hall_coefficient_1e-10_m3_C": -9.04}, {"percent_of_the_conductivity": 0.4, "part_of_the_mean_Hall_coefficient_1e-10_m3_C": -0.185}, {"percent_of_the_conductivity": 0.2, "part_of_the_mean_Hall_coefficient_1e-10_m3_C": -0.102}]}, "magnetoresistance": {"about": "The rise of the resistivity in a field, in % and to no finer than 0.001, for equal paths. It depends only on the field times the path. A mean is over fields and currents along x, y and z. These values have no lab check.", "transverse_mean": {"r²SCAN": {"100 T nm": 0.83, "1000 T nm": 29.0}, "PBEsol": {"100 T nm": 0.84, "1000 T nm": 29.0}, "LAK": {"100 T nm": 0.82, "1000 T nm": 30.0}, "HSE06": {"100 T nm": 0.82, "1000 T nm": 27.0}, "r²SCAN with spin–orbit coupling": {"100 T nm": 0.81, "1000 T nm": 28.0}}, "longitudinal_mean": {"r²SCAN": {"100 T nm": 0.14, "1000 T nm": 2.0}, "PBEsol": {"100 T nm": 0.14, "1000 T nm": 2.2}, "LAK": {"100 T nm": 0.14, "1000 T nm": 1.9}, "HSE06": {"100 T nm": 0.11, "1000 T nm": 1.6}, "r²SCAN with spin–orbit coupling": {"100 T nm": 0.14, "1000 T nm": 2.2}}}, "Fermi_surface": {"r²SCAN": {"rho_lambda_1e-16_ohm_m2": 43.8, "mean_speed_1e5_m_s": 1.69, "ballistic_conductance_1e15_S_m2": {"(001)": 0.18, "(110)": 0.168, "(111)": 0.163}}, "PBEsol": {"rho_lambda_1e-16_ohm_m2": 43.7, "mean_speed_1e5_m_s": 1.73, "ballistic_conductance_1e15_S_m2": {"(001)": 0.18, "(110)": 0.169, "(111)": 0.164}}, "LAK": {"rho_lambda_1e-16_ohm_m2": 44.3, "mean_speed_1e5_m_s": 1.59, "ballistic_conductance_1e15_S_m2": {"(001)": 0.179, "(110)": 0.166, "(111)": 0.162}}, "HSE06": {"rho_lambda_1e-16_ohm_m2": 43.1, "mean_speed_1e5_m_s": 2.05, "ballistic_conductance_1e15_S_m2": {"(001)": 0.182, "(110)": 0.171, "(111)": 0.166}}, "r²SCAN with spin–orbit coupling": {"rho_lambda_1e-16_ohm_m2": 44.4, "mean_speed_1e5_m_s": 1.67, "ballistic_conductance_1e15_S_m2": {"(001)": 0.177, "(110)": 0.166, "(111)": 0.163}}}, "at_0_K": {"Hall_coefficient_1e-10_m3_C": {"r²SCAN": {"equal_mean_free_paths": -7.47, "equal_relaxation_times": -13.9}, "PBEsol": {"equal_mean_free_paths": -7.48, "equal_relaxation_times": -14.2}, "LAK": {"equal_mean_free_paths": -7.31, "equal_relaxation_times": -13.5}, "HSE06": {"equal_mean_free_paths": -7.64, "equal_relaxation_times": -14.7}, "r²SCAN with spin–orbit coupling": {"equal_mean_free_paths": -8.64, "equal_relaxation_times": -14.9}}, "largest_change_of_a_component_with_finer_meshes_and_sheets_in_r²SCAN": {"equal_mean_free_paths": {"1e-10_m3_C": 0.01, "percent_of_the_largest_component": 0.1}, "equal_relaxation_times": {"1e-10_m3_C": 0.008, "percent_of_the_largest_component": 0.1}}}, "copper_calculated_likewise": {"Hall_coefficient_at_295_K_1e-10_m3_C": {"with_the_phonons'_scattering": {"r²SCAN": -0.399, "PBEsol": -0.389, "RPBE": -0.477}, "equal_mean_free_paths": {"r²SCAN": -0.357, "PBEsol": -0.358, "LAK": -0.35, "HSE06": -0.375}, "equal_relaxation_times": {"r²SCAN": -0.452, "PBEsol": -0.453, "LAK": -0.444, "HSE06": -0.472}}, "transverse_magnetoresistance_at_100_T_nm_percent": {"r²SCAN": 0.027, "PBEsol": 0.027, "LAK": 0.027, "HSE06": 0.028}}, "structure_in_r²SCAN": {"conventional_cell": {"lengths_A": [10.0345, 10.0345, 10.0345], "angles_deg": [90.0, 90.0, 90.0]}, "primitive_vectors_A": [[0.0, 5.0172, 5.0172], [5.0172, 0.0, 5.0172], [5.0172, 5.0172, 0.0]], "fractional_sites": [["Ga", 0.0, 0.0, 0.0], ["Nb", 0.3949, 0.3949, 0.3949], ["Nb", 0.3949, 0.3949, 0.8153], ["Nb", 0.3949, 0.8153, 0.3949], ["Nb", 0.8153, 0.3949, 0.3949], ["S", 0.1325, 0.1325, 0.1325], ["S", 0.1325, 0.1325, 0.6026], ["S", 0.1325, 0.6026, 0.1325], ["S", 0.6026, 0.1325, 0.1325], ["S", 0.6318, 0.6318, 0.6318], ["S", 0.6318, 0.6318, 0.1046], ["S", 0.6318, 0.1046, 0.6318], ["S", 0.1046, 0.6318, 0.6318]]}, "notes_on_the_results": {"doubts": ["In HSE06 the program warned of a possible lower state, with a gap or unpaired spins, though true metals can get that warning too. None was searched for."]}, "run_times": ["r²SCAN relaxation of the crystal, with a search for lower electronic states, in our DFT code (13 atoms): 100 s on 32 vCPUs (Intel Xeon).", "r²SCAN Fermi sheets at 295 K, with their orbits in a magnetic field, in our DFT code (13 atoms): 65 s on 16 vCPUs (Intel Xeon).", "r²SCAN Fermi sheets at 0 K, with their orbits in a magnetic field, in our DFT code, 2 runs (13 atoms): 17 to 72 s each on 16 vCPUs (Intel Xeon).", "PBEsol Fermi sheets at 295 K, with their orbits in a magnetic field, in our DFT code (13 atoms): 65 s on 16 vCPUs (Intel Xeon).", "PBEsol Fermi sheets at 0 K, with their orbits in a magnetic field, in our DFT code (13 atoms): 17 s on 16 vCPUs (Intel Xeon).", "LAK Fermi sheets at 295 K, with their orbits in a magnetic field, in our DFT code (13 atoms): 40 s on 16 vCPUs (AMD EPYC).", "LAK Fermi sheets at 0 K, with their orbits in a magnetic field, in our DFT code (13 atoms): 57 s on 16 vCPUs (Intel Xeon).", "HSE06 Fermi sheets at 295 K, with their orbits in a magnetic field, in our DFT code (13 atoms): 90 s on 16 vCPUs (Intel Xeon).", "HSE06 Fermi sheets at 0 K, with their orbits in a magnetic field, in our DFT code (13 atoms): 63 s on 16 vCPUs (Intel Xeon).", "r²SCAN with spin–orbit coupling Fermi sheets at 295 K, with their orbits in a magnetic field, in our DFT code (13 atoms): 155 s on 16 vCPUs (Intel Xeon).", "r²SCAN with spin–orbit coupling Fermi sheets at 0 K, with their orbits in a magnetic field, in our DFT code (13 atoms): 179 s on 16 vCPUs (Intel Xeon)."]}